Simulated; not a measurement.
{"formula": "C8H20N10Ni", "space_group": "P2_1/c", "property": "refractive index and optical absorption", "method": {"name": "r²SCAN+rVV10 by independent particles, moved to HSE06's gap, without excitons, local fields, phonons or spin–orbit coupling", "program": "dft", "known_error": "In our tests on three crystals of molecules or rare-gas atoms the refractive index was 6 to 9% too high, partly because their relaxed cells are denser than the measured ones."}, "notes": ["The onsets rest on HSE06's gap, which is too narrow in such crystals, and leave out excitons, which lower a real edge and so take back much of that error, or reverse it. In our two tests, that gap lay 0.3 and 0.4 eV above the measured edge of absorption.", "The remaining notes are on the crystal's structure and ground state.", "In a crystal of molecules, the gap in r²SCAN+rVV10 was typically 35 to 45% narrower than by G₀W₀ in our tests."], "caution": "Some of these results are doubtful; see the notes after them.", "values": {"refractive_index_at_long_wavelengths": 1.71, "electronic_permittivity": 2.92, "refractive_index_at_589_nm": 1.73, "refractive_index_at_589_nm_by_polarisation": {"nearly perpendicular to the bc plane": 1.68, "along b": 1.71, "at 7° from c": 1.81}, "birefringence_at_long_wavelengths": 0.114, "birefringence_at_589_nm": 0.121, "abbe_number": 40, "onset_of_direct_absorption_at_1_per_μm_eV": 4.67, "onset_above_band_gap_eV": 0.05, "onset_of_direct_absorption_at_10_per_μm_eV": 5.71, "direct_absorption_at_589_nm_per_μm": 0, "efficiency_of_an_ideal_solar_cell_0.5_μm_thick_by_direct_absorption_percent": 0.0}, "structure": {"cell": {"a": 6.322, "b": 8.969, "c": 11, "beta": 98.18}, "sites": [["Ni", "2a", 0, 0, 0], ["C", "4e", 0.0353, 0.1079, 0.2457], ["C", "4e", 0.2634, 0.2266, 0.1284], ["C", "4e", 0.443, 0.6763, 0.9694], ["C", "4e", 0.4602, 0.6171, 0.7556], ["N", "4e", 0.0152, 0.594, 0.1374], ["N", "4e", 0.041, 0.5099, 0.3381], ["N", "4e", 0.1729, 0.2196, 0.2317], ["N", "4e", 0.2075, 0.1446, 0.029], ["N", "4e", 0.423, 0.1676, 0.6278], ["H", "4e", 0.0157, 0.1833, 0.4187], ["H", "4e", 0.1112, 0.0797, 0.8022], ["H", "4e", 0.1442, 0.5317, 0.1259], ["H", "4e", 0.2995, 0.1616, 0.9623], ["H", "4e", 0.3255, 0.5869, 0.955], ["H", "4e", 0.3411, 0.699, 0.7159], ["H", "4e", 0.3563, 0.717, 0.4678], ["H", "4e", 0.3777, 0.5145, 0.7724], ["H", "4e", 0.4319, 0.0934, 0.8102], ["H", "4e", 0.4629, 0.161, 0.4401]], "relaxed_in": "r²SCAN+rVV10", "starting_structure": "a measured one from the Crystallography Open Database"}, "ground_state": {"method": "r²SCAN+rVV10", "program": "dft", "energy_above_hull_meV_per_atom": 80, "magnetic_order": "none"}, "notes_on_the_results": {"notes": ["Every transition is moved up by 2.06 eV, which makes the least direct gap 4.65 eV, as in HSE06. That is also its band gap, to within 0.02 eV.", "The transition across r²SCAN+rVV10's least direct gap, at Γ, is forbidden or nearly so: its Kane energy 2|p|²/m is under 0.01 eV. The first transition at that point whose mean Kane energy is 1 eV or more lies 2.46 eV higher.", "Some polarisation reaches 1 per μm at 4.66 eV, but from 4.82 to 5.01 eV none does, and only at 5.46 eV do they all. The first polarisation lies perpendicular to the ab plane and the last along a, 87° apart. In between, the strongest absorption falls back to 0.00 per μm, at 4.90 eV.", "Up to 12 eV, the mean ε₂, smoothed by 0.1 eV, has 6 peaks, of which the lowest in energy and the most prominent are 2.7 at 5.9 eV, 4.5 at 7.3 eV, 2.7 at 8.7 eV and 3.2 at 9.2 eV.", "A weaker band lies below the main absorption, and the onset at 1 per μm may be either's."]}, "run_times": {"this_property": ["HSE06 single point with band energies (78 atoms, 16 k-points, bands at 5 k-points): 78 s on 32 vCPUs (Intel Xeon).", "r²SCAN+rVV10 single point with independent-particle optics (78 atoms, 36 k-points, 296 bands, k·p interpolation between the k-points): 35 s on 16 vCPUs (AMD EPYC).", "r²SCAN+rVV10 single point with independent-particle optics (78 atoms, 36 k-points, 1 k-point for the optics, 113 empty bands): 51 s on 16 vCPUs (Intel Xeon).", "Together these used 65 vCPU-minutes."]}}